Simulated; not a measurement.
{"formula": "Ag3Ga2Al2", "space_group": "C2/m", "property": "Bader charges", "method": {"name": "r²SCAN, with Bader's analysis of the density", "program": "our DFT code", "known_error": "In our tests on over 100 crystals, our DFT code's and VASP's mean charges of an element differed by 0.01 e in the median, and by about 0.3 e at most, in perchlorates, where our DFT code's match a calculation with all the electrons."}, "notes": ["Sites are numbered by element in the order of the structure's list, and are given only where an element's atoms differ by 0.05 e or more.", "A Bader charge is not an oxidation state: in a salt it's usually smaller, and in an alloy it also counts how the atoms share the space.", "Our own script averages the atoms' charges, and gives any maximum of the density on a bond between two like atoms of a non-metal or metalloid to those atoms.", "Electrons between the atoms, as in an electride, count as an atom's unless the density has a maximum there."], "values": {"mean_charges_e": {"Ag": -0.75, "Ga": 0.01, "Al": 1.11}, "charges_of_unlike_sites_e": {"Ag1": -1.03, "Ag2": -0.61}, "mean_basin_volumes_Å3": {"Ag": 21.3, "Ga": 17.9, "Al": 12.6}}, "structure": {"cell": {"a": 12.139, "b": 4.402, "c": 5.131, "beta": 114.2}, "sites": [["Ag", "2a", 0, 0, 0], ["Ag", "4i", 0.2585, 0, 0.3365], ["Ga", "4i", 0.1147, 0, 0.6519], ["Al", "4i", 0.3749, 0, 0.9863]], "relaxed_in": "r²SCAN", "starting_structure": "a calculated one from the Alexandria database"}, "ground_state": {"method": "r²SCAN", "program": "our DFT code", "energy_above_hull_meV_per_atom": 75, "magnetic_order": "none"}, "run_times": {"this_property": ["Our DFT code, r²SCAN single point with Bader charges (7 atoms, 768 k-points): 14 s on 16 vCPUs (AMD EPYC)."]}}